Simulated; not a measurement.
{"material": "amorphous SiO₂/largely crystalline HfO₂ with an oxide layer of 50% Ba and 50% V", "family": "dipole layers between amorphous silica and largely crystalline hafnia", "design": {"dopant": "Ba", "codopant": "V", "share": 50}, "added_cations_1e14_per_cm2": {"Ba": 3.63, "V": 3.63}, "method": "Learned potentials made this structure. NEP89 quenched the two films, and PET-MAD relaxed them, and then, with every mass set to 25 u, melted the middle of the stack at 5000 K, held it at 3200 K for 4.5 ps, cooled it to 1400 K in 9 ps and then to 100 K, and relaxed it. r²SCAN at 500 eV (PAW, Γ point, dipole correction) then relaxed it for up to 12 steps, towards 0.12 eV/Å. Atoms tagged 0 stayed where the potentials put them, and those tagged 2 moved as one body. The undoped stacks' and crystalline oxides' values were calculated beforehand in the DFT code, with the same PAW files. A threshold shift is the vacuum step of a blank, which is the same stack with a layer of HfO₂, less this stack's.", "check_against_measurements": "This method missed its check: for six elements, differences between mean shifts were 0.32 V off, where 0.25 was allowed and predicting no change gives 0.44. That supports a large change's direction, and not its size. The other quantities are unchecked. No measured shift was compared for Ba. No measured shift was compared for V.", "limits": "There is no silicon channel, gate metal or fixed charge, and the layer was put at the interface by hand. The potentials have no explicit long-range electrostatics. PET-MAD's energies favour large dipoles more than r²SCAN's do, so it probably exaggerates differences between layers. The slab's free faces can set its gap. The melt's height is fixed by an assumed volume for each oxide, which the added thickness mostly repeats.", "note": "This is one small glass. Its step scatters from glass to glass by 0.6 to 1.2 V, depending on the layer, so only the mean of many is a prediction. A state's shares are as the DFT code divides it among the atoms, and another division would give other shares.", "zero_of_the_shifts": "The blank only adds HfO₂ to HfO₂, which should shift nothing, yet its vacuum step lies 0.26 ± 0.05 V from that of the stack with no layer, for an unknown cause. So the zero of these shifts is unsure by about that much, and those from the blank were mostly more negative than the measured ones.", "threshold_shift_of_all_cells_V": {"mean": -0.621, "standard_error": 0.083, "cells": 127, "mean_from_the_stack_with_no_layer": -0.362}, "r2SCAN": {"vacuum_step_hafnia_less_silica_eV": -0.239, "slab_gap_eV": 2.714, "highest_filled_state_shares": {"O": 0.94, "Si": 0.0, "Hf": 0.04, "V": 0.0, "Ba": 0.02}, "lowest_empty_state_shares": {"O": 0.26, "Si": 0.0, "Hf": 0.02, "V": 0.71, "Ba": 0.0}, "threshold_shift_V": -0.815, "largest_force_left_eV_per_angstrom": 0.114, "dopants": {"Ba": {"effective_coordination_number": 5.58, "oxygen_bond_angstrom": 2.68, "share_of_its_oxygens_on_Si": 0.43, "share_of_its_oxygens_on_Hf": 0.33}, "V": {"effective_coordination_number": 3.69, "oxygen_bond_angstrom": 1.711, "share_of_its_oxygens_on_Si": 0.13, "share_of_its_oxygens_on_Hf": 0.47}}, "Si_O_Si_bridges": 44, "oxygens_on_one_Si": 8, "O_O_bonds": 0}, "structure_from_the_learned_potentials": {"cell_angstrom": [10.5, 10.5, 30.0], "elements": "O Si O O O Si Si Si Si O O Si O O Si O O Si O O O Si O O O O O Si Si Si O O O O O Si O Si O Si O O O Si Si O O O Si Si O O Si O Si O O O O O O Si O O Si O O O O O O Si Hf O O Hf O Hf O Hf O O Hf O Hf O O O O O Hf Hf Hf O O Hf O O O Hf O Hf O Hf O O O O Hf Hf Hf Hf O Hf O O O Hf O O O O O Hf O Hf O O O O Hf O O O O Hf O O O O O Hf O O V Ba Ba V O Ba O V O O O V O O O O O Ba O O O O", "tags": "0001011010000111101011011110001101000101110000011001111010000110010101112222112111222211111122212211222211112211122221122121221111122111212222111111111111111111111111", "positions_angstrom": [[9.705, 2.914, 5.332], [5.353, 4.503, 6.743], [2.316, 9.972, 5.857], [6.196, 3.514, 10.832], [0.91, 6.389, 7.673], [1.819, 9.363, 16.093], [3.977, 0.61, 11.408], [0.956, 6.766, 6.073], [2.189, 8.865, 10.879], [6.154, 0.969, 7.938], [7.594, 1.298, 5.77], [10.492, 2.656, 8.482], [0.578, 3.699, 7.387], [7.421, 7.978, 12.914], [5.838, 2.772, 12.353], [1.994, 7.53, 10.041], [1.275, 10.094, 10.386], [9.18, 1.547, 6.109], [4.002, 1.369, 9.961], [6.654, 5.392, 6.364], [0.042, 4.702, 12.06], [1.831, 10.252, 13.269], [1.204, 1.643, 8.86], [9.349, 9.401, 13.949], [9.971, 5.698, 17.257], [6.203, 10.287, 9.882], [6.907, 2.647, 13.539], [7.882, 5.614, 7.369], [3.874, 9.891, 6.393], [2.011, 6.292, 8.858], [0.338, 10.084, 15.983], [6.656, 6.083, 10.199], [5.508, 2.968, 6.226], [8.925, 1.246, 15.296], [10.183, 0.298, 5.759], [0.75, 9.684, 6.322], [4.953, 0.424, 5.691], [8.009, 6.91, 9.672], [9.308, 1.839, 7.707], [9.958, 0.179, 14.744], [9.268, 0.092, 9.568], [4.549, 3.628, 12.947], [0.666, 5.363, 5.25], [6.073, 1.426, 6.373], [3.725, 6.947, 6.556], [9.153, 5.271, 6.524], [5.13, 4.514, 8.364], [9.373, 6.105, 10.151], [10.451, 4.864, 10.487], [10.303, 4.247, 6.066], [4.221, 5.457, 6.098], [9.959, 3.469, 9.77], [0.388, 0.157, 9.188], [1.673, 8.856, 12.435], [6.34, 4.581, 9.569], [3.804, 10.355, 7.958], [1.471, 5.091, 9.793], [2.442, 7.147, 5.62], [4.506, 8.368, 6.319], [0.769, 9.697, 7.956], [0.193, 8.203, 5.856], [7.912, 9.463, 13.144], [2.765, 0.86, 12.484], [7.91, 7.113, 8.02], [4.909, 0.551, 8.907], [3.752, 9.491, 11.066], [7.689, 4.542, 8.59], [2.767, 10.094, 17.115], [3.37, 6.848, 8.152], [0.59, 0.734, 13.668], [8.041, 8.405, 10.188], [7.824, 10.004, 10.255], [0.932, 6.611, 24.311], [0.923, 2.608, 22.743], [0.931, 5.134, 22.927], [4.43, 1.357, 24.324], [9.585, 1.313, 20.513], [2.653, 10.328, 19.172], [2.681, 5.46, 24.743], [0.974, 2.277, 20.516], [1.165, 1.122, 18.915], [6.999, 0.587, 17.276], [6.179, 4.02, 23.217], [6.181, 0.208, 24.75], [0.928, 1.354, 24.323], [7.927, 10.387, 22.929], [7.567, 9.013, 18.994], [2.862, 1.257, 20.737], [2.707, 9.108, 21.062], [3.687, 6.178, 13.349], [6.366, 4.999, 19.402], [4.455, 2.464, 20.504], [7.93, 6.61, 24.314], [4.426, 7.857, 22.736], [0.93, 10.389, 22.922], [9.711, 4.845, 19.165], [2.678, 2.65, 24.698], [7.925, 2.61, 22.738], [2.493, 9.653, 14.614], [6.813, 1.325, 15.348], [6.182, 7.9, 24.691], [7.929, 1.358, 24.322], [4.43, 10.385, 22.935], [2.68, 4.018, 23.222], [9.64, 3.856, 21.066], [2.676, 3.753, 21.062], [2.784, 6.566, 20.849], [4.456, 4.019, 19.215], [6.179, 9.272, 23.219], [9.679, 9.274, 23.208], [6.076, 10.356, 18.873], [2.567, 5.096, 19.485], [2.848, 2.253, 15.882], [4.43, 6.604, 24.318], [2.673, 7.903, 24.689], [9.672, 2.654, 24.7], [7.925, 7.86, 22.729], [1.031, 7.866, 20.613], [4.855, 7.623, 16.356], [9.681, 5.465, 24.741], [4.429, 5.134, 22.928], [7.945, 3.627, 19.013], [9.68, 7.905, 24.679], [4.404, 7.796, 20.567], [4.426, 2.606, 22.738], [2.678, 9.271, 23.214], [4.176, 5.051, 15.707], [0.952, 3.72, 19.103], [6.238, 5.611, 17.448], [6.108, 9.063, 21.131], [7.758, 7.876, 20.596], [9.681, 0.21, 24.739], [6.18, 5.458, 24.742], [9.645, 8.645, 21.023], [5.494, 2.678, 16.282], [8.012, 2.451, 20.688], [2.675, 0.208, 24.742], [6.008, 6.549, 20.615], [7.929, 5.137, 22.926], [0.932, 7.859, 22.725], [6.176, 2.651, 24.692], [9.678, 4.022, 23.222], [6.304, 1.304, 20.267], [2.19, 5.363, 17.372], [4.724, 5.106, 14.029], [9.578, 10.425, 18.245], [8.792, 5.978, 13.578], [4.189, 1.602, 16.565], [1.457, 7.789, 16.243], [4.964, 8.48, 13.942], [4.884, 0.423, 15.512], [4.679, 6.172, 17.049], [6.898, 10.216, 14.151], [4.303, 1.264, 18.479], [4.076, 6.496, 18.706], [0.953, 6.081, 16.476], [1.183, 8.915, 18.973], [0.625, 6.146, 19.734], [8.24, 6.143, 19.658], [6.218, 5.776, 14.029], [0.759, 5.411, 14.964], [1.787, 3.45, 13.622], [5.273, 1.232, 12.126], [6.225, 3.748, 21.095], [4.464, 9.169, 19.072], [8.032, 10.403, 11.811]]}, "structure_after_r2SCAN": {"cell_angstrom": [10.5, 10.5, 30.0], "elements": "O Si O O O Si Si Si Si O O Si O O Si O O Si O O O Si O O O O O Si Si Si O O O O O Si O Si O Si O O O Si Si O O O Si Si O O Si O Si O O O O O O Si O O Si O O O O O O Si Hf O O Hf O Hf O Hf O O Hf O Hf O O O O O Hf Hf Hf O O Hf O O O Hf O Hf O Hf O O O O Hf Hf Hf Hf O Hf O O O Hf O O O O O Hf O Hf O O O O Hf O O O O Hf O O O O O Hf O O V Ba Ba V O Ba O V O O O V O O O O O Ba O O O O", "tags": "0001011010000111101011011110001101000101110000011001111010000110010101112222112111222211111122212211222211112211122221122121221111122111212222111111111111111111111111", "positions_angstrom": [[9.705, 2.914, 5.332], [5.353, 4.503, 6.743], [2.316, 9.972, 5.857], [6.177, 3.538, 10.778], [0.91, 6.389, 7.673], [1.78, 9.763, 16.018], [3.913, 0.724, 11.348], [0.956, 6.766, 6.073], [2.165, 8.9, 10.878], [6.154, 0.969, 7.938], [7.594, 1.298, 5.77], [10.492, 2.656, 8.482], [0.578, 3.699, 7.387], [7.434, 8.127, 12.973], [5.76, 2.879, 12.297], [1.997, 7.552, 10.041], [1.201, 10.088, 10.383], [9.18, 1.547, 6.109], [4.005, 1.448, 9.89], [6.654, 5.392, 6.364], [-0.009, 4.754, 12.046], [1.736, 10.442, 13.161], [1.204, 1.643, 8.86], [9.331, 9.624, 13.995], [9.97, 6.038, 17.0], [6.174, 10.293, 9.886], [6.831, 2.808, 13.47], [7.882, 5.614, 7.369], [3.874, 9.891, 6.393], [2.011, 6.292, 8.858], [0.337, 10.544, 15.92], [6.654, 6.105, 10.179], [5.508, 2.968, 6.226], [8.858, 1.56, 15.162], [10.183, 0.298, 5.759], [0.75, 9.684, 6.322], [4.953, 0.424, 5.691], [8.005, 6.936, 9.669], [9.308, 1.839, 7.707], [9.908, 0.487, 14.662], [9.23, 0.1, 9.535], [4.467, 3.772, 12.801], [0.666, 5.363, 5.25], [6.073, 1.426, 6.373], [3.725, 6.947, 6.556], [9.153, 5.271, 6.524], [5.13, 4.514, 8.364], [9.38, 6.135, 10.107], [10.433, 4.886, 10.474], [10.303, 4.247, 6.066], [4.221, 5.457, 6.098], [9.954, 3.485, 9.755], [0.351, 0.161, 9.176], [1.66, 8.966, 12.439], [6.336, 4.606, 9.553], [3.804, 10.355, 7.958], [1.471, 5.096, 9.793], [2.442, 7.147, 5.62], [4.506, 8.368, 6.319], [0.769, 9.697, 7.956], [0.193, 8.203, 5.856], [7.898, 9.62, 13.188], [2.655, 1.027, 12.328], [7.91, 7.113, 8.02], [4.909, 0.551, 8.907], [3.706, 9.595, 11.024], [7.689, 4.542, 8.59], [2.758, 10.505, 17.001], [3.37, 6.848, 8.152], [0.493, 0.946, 13.496], [8.016, 8.425, 10.204], [7.802, 10.027, 10.265], [0.82, 7.092, 24.127], [0.812, 3.09, 22.559], [0.82, 5.616, 22.743], [4.318, 1.838, 24.139], [9.466, 1.811, 20.328], [2.559, 10.778, 19.053], [2.57, 5.942, 24.559], [0.869, 2.742, 20.337], [1.072, 1.567, 18.762], [6.923, 0.976, 17.221], [6.068, 4.502, 23.033], [6.07, 0.69, 24.565], [0.817, 1.835, 24.138], [7.816, 10.869, 22.744], [7.456, 9.388, 18.808], [2.756, 1.725, 20.597], [2.596, 9.567, 20.884], [3.806, 6.444, 12.994], [6.225, 5.467, 19.187], [4.356, 2.912, 20.342], [7.819, 7.091, 24.129], [4.315, 8.339, 22.551], [0.818, 10.87, 22.737], [9.594, 5.296, 18.966], [2.567, 3.132, 24.513], [7.814, 3.092, 22.553], [2.444, 9.981, 14.528], [6.731, 1.582, 15.278], [6.071, 8.381, 24.507], [7.818, 1.84, 24.137], [4.319, 10.866, 22.75], [2.568, 4.5, 23.037], [9.514, 4.365, 20.866], [2.558, 4.215, 20.892], [2.639, 7.02, 20.721], [4.325, 4.428, 19.028], [6.068, 9.753, 23.035], [9.567, 9.756, 23.023], [5.98, 10.748, 18.836], [2.442, 5.556, 19.358], [2.749, 2.54, 15.794], [4.319, 7.086, 24.134], [2.562, 8.384, 24.504], [9.561, 3.136, 24.515], [7.814, 8.341, 22.544], [0.914, 8.321, 20.431], [4.422, 7.847, 16.142], [9.569, 5.947, 24.557], [4.318, 5.615, 22.744], [7.816, 4.102, 18.808], [9.569, 8.387, 24.494], [4.285, 8.215, 20.402], [4.315, 3.088, 22.554], [2.567, 9.752, 23.029], [3.985, 5.282, 15.395], [0.844, 4.182, 18.914], [5.941, 5.941, 17.207], [6.011, 9.54, 20.921], [7.656, 8.294, 20.416], [9.57, 0.692, 24.555], [6.069, 5.94, 24.557], [9.534, 9.103, 20.818], [5.396, 2.975, 16.136], [7.893, 2.947, 20.503], [2.564, 0.69, 24.558], [5.915, 7.001, 20.446], [7.818, 5.619, 22.742], [0.821, 8.341, 22.54], [6.065, 3.133, 24.508], [9.566, 4.504, 23.038], [6.206, 1.772, 20.162], [2.274, 5.804, 17.179], [4.694, 5.321, 13.803], [9.473, 10.818, 18.138], [8.779, 6.095, 13.604], [4.108, 1.891, 16.453], [1.337, 8.201, 16.161], [4.909, 8.73, 13.806], [4.812, 0.708, 15.394], [4.33, 6.411, 16.868], [6.868, 10.394, 14.154], [4.232, 1.66, 18.372], [3.969, 6.894, 18.606], [0.96, 6.471, 16.286], [1.099, 9.364, 18.793], [0.507, 6.623, 19.496], [8.115, 6.611, 19.379], [6.235, 5.858, 13.922], [0.859, 5.834, 14.763], [1.798, 3.64, 13.611], [5.196, 1.326, 12.102], [6.115, 4.246, 20.896], [4.36, 9.574, 18.916], [8.015, 10.485, 11.797]]}, "run_times": ["melt and quench of 2 cells with the learned potential PET-MAD, 64 runs (166 atoms): 2,913 to 5,235 s each on 4 vCPUs (AMD EPYC, Intel Xeon).", "r²SCAN relaxation, 128 runs (166 atoms): 122 to 1,188 s each on 16 vCPUs (AMD EPYC, Intel Xeon).", "HSE06 single point, 4 runs (166 atoms): 581 to 1,053 s each on 16 vCPUs (AMD EPYC)."]}